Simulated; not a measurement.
{"formula": "HoNiSb", "space_group": "F-43m", "property": "Seebeck coefficient against doping and temperature", "of": {"carriers": "holes"}, "method": {"name": "Boltzmann equation at a constant relaxation time, on HSE06's bands without spin–orbit coupling, as our own script fitted them to its levels and r²SCAN's", "program": "Our DFT code and BoltzTraP2 26.3.1", "known_error": "In our tests on 16 doped crystals with gaps under 1 eV in r²SCAN, it missed 66 measured coefficients by 20 μV/K in the median, and nine in ten by under 70. Those tests were with spin–orbit coupling."}, "notes": ["BoltzTraP2 interpolated the bands from 187 k-points that symmetry leaves distinct, and misses further points near the edges by about 2 meV.", "In an intermetallic compound of a transition metal, HSE06 can make the gap far too wide.", "The undoped values hang on the gap, and the coefficient above all on the assumption that electrons and holes have the same relaxation time. At 300 K they hold only for a perfect crystal, since a real one's defects can outnumber so few carriers.", "Each mass is that of one parabolic band with as many holes and the same conductivity or Seebeck coefficient. Those are of the holes alone, and count the undoped crystal's own among them.", "While one sign of carrier conducts, the coefficient depends on how the relaxation time changes with energy, and not on its length. The second set of values has scattering in proportion to the density of states, which in doped crystals missed measurements by more, nearly always falling short, and sometimes had the wrong sign.", "The highest power factor is sought among the dopings of 10¹⁷ to 10²¹ per cm³ that give the coefficient the carriers' own sign, and leave the Fermi level within 0.5 eV of the gap.", "Doping only moves the Fermi level in the static crystal's bands, which is crude at 10²¹ per cm³. Phonon drag and polarons are left out, and whether the crystal can be so doped or so heated isn't calculated.", "The remaining notes are on the crystal's structure and ground state.", "Ho is calculated as trivalent, with its 4f electrons held in the core, so their moment and levels are left out. Its PAW file is pslibrary's, regenerated with an added f projector that was set by agreement with VASP.", "The ground state's values with spin–orbit coupling are our DFT code's without it, plus the changes that VASP finds in r²SCAN, since our DFT code can't add it with our PAW files that hold 4f electrons in the core."], "caution": "Some of these results are doubtful; see the notes after them.", "values": {"net_doping_per_cm3": [1e+18, 1e+19, 1e+20, 1e+21], "seebeck_coefficient_microvolt_per_K": {"300 K": [443, 250, 90, 23], "600 K": [236, 325, 156, 46], "900 K": [72, 186, 199, 70]}, "seebeck_coefficient_with_scattering_by_density_of_states_microvolt_per_K": {"300 K": [394, 203, 58, 4], "600 K": [360, 282, 110, 11], "900 K": [225, 247, 147, 20]}, "conductivity_over_relaxation_time_1e18_per_ohm_m_s": {"300 K": [0.11, 1.1, 10, 71], "600 K": [0.25, 1.0, 9.6, 70], "900 K": [1.5, 1.8, 9.1, 68]}, "undoped_seebeck_coefficient_microvolt_per_K": {"300 K": 230, "600 K": 101, "900 K": 55}, "undoped_seebeck_coefficient_with_scattering_by_density_of_states_microvolt_per_K": {"300 K": 642, "600 K": 329, "900 K": 219}, "undoped_conductivity_over_relaxation_time_1e18_per_ohm_m_s": {"300 K": 0.0012, "600 K": 0.21, "900 K": 1.5}, "undoped_carriers_of_each_sign_per_cm3": {"300 K": 7300000000000000.0, "600 K": 1.4e+18, "900 K": 9.9e+18}, "fermi_level_below_the_valence_band_top_eV": {"300 K": [-0.07, 0.0, 0.1, 0.43], "600 K": [-0.16, -0.07, 0.08, 0.42], "900 K": [-0.16, -0.12, 0.04, 0.41]}, "conductivity_mass_in_electron_masses": {"300 K": [0.25, 0.26, 0.28, 0.4], "600 K": [0.28, 0.28, 0.29, 0.4], "900 K": [0.3, 0.3, 0.31, 0.42]}, "seebeck_mass_in_electron_masses": {"300 K": [0.68, 0.68, 0.68, 0.76], "600 K": [0.68, 0.69, 0.69, 0.78], "900 K": [0.7, 0.7, 0.71, 0.8]}, "highest_power_factor_over_relaxation_time_1e10_W_per_m_K2_s": {"300 K": 9.0, "600 K": 23, "900 K": 41}, "doping_at_that_power_factor_per_cm3": {"300 K": 4e+19, "600 K": 1e+20, "900 K": 3e+20}, "seebeck_coefficient_at_that_power_factor_microvolt_per_K": {"300 K": 138, "600 K": 140, "900 K": 138}, "gap_of_these_bands_eV": 0.44}, "structure": {"cell": {"a": 6.288}, "sites": [["Ho", "4a", 0, 0, 0], ["Ni", "4c", 0.25, 0.25, 0.25], ["Sb", "4b", 0.5, 0.5, 0.5]], "relaxed_in": "r²SCAN", "starting_structure": "a measured one from the Crystallography Open Database"}, "ground_state": {"method": "r²SCAN", "program": "our DFT code", "energy_above_hull_meV_per_atom": 0, "magnetic_order_without_4f_moments": "none"}, "notes_on_the_results": {"notes": ["The bands are r²SCAN's, corrected by a fit to HSE06's own levels at 58 k-points. Near the edges the fit misses a point that is left out of it by about 1 meV, on average.", "The bands have a gap of 0.44 eV, against a gap of 0.40 eV in r²SCAN. The 4f electrons of Ho are held in the core. That leaves out their moments, which would scatter the carriers, and their levels, which may lie in the gap and trap them.", "Within 0.3 eV of their top, the valence bands have maxima at Γ (one valley, shared by 3 bands).", "These bands leave out spin–orbit coupling, which our DFT code can't give with the PAW files that we made to hold 4f in the core. It would change the coefficient wherever it splits or moves a band's edge, and may well split the holes', which several bands share. In VASP's r²SCAN, the bands have a gap of 0.39 eV with it, and a gap of 0.40 eV without.", "The undoped crystal's own electrons and holes change the coefficient by 10 μV/K or more up to 10¹⁹ per cm³ at 600 K and up to 10¹⁹ at 900 K, and the second set's often at heavier doping and lower temperature too. Those values hang on the gap, and on giving electrons and holes the same relaxation time.", "The remaining notes are on the crystal's structure and ground state.", "Without spin–orbit coupling, a narrow gap in r²SCAN of a compound of Sb, Te, Hg or Tl can be too wide as well as too narrow."]}, "run_times": {"this_property": ["Our DFT code, r²SCAN single point with band energies, 6 runs (3 atoms, 7×7×7 k-mesh): from 6 s (bands at 35 k-points) to 14 s (bands at 101 k-points) on 4 vCPUs (Intel Xeon), summing to 56 s.", "Gaussian-process model of a hybrid's correction to the bands, 3 runs: 1 s each on 4 vCPUs (AMD EPYC), summing to 3 s.", "Our DFT code, HSE06 single point with band energies, 2 runs (3 atoms, 5×5×5 k-mesh, light settings): 31 s (bands at 20 k-points) and 86 s (bands at 28 k-points) on 16 vCPUs.", "BoltzTraP2, band interpolation and Boltzmann transport (3 atoms, 5 bands, 187 irreducible k-points): 16 s on 4 vCPUs (AMD EPYC).", "BoltzTraP2, band interpolation and search for valleys (3 atoms, 5 bands, 187 irreducible k-points): 18 s on 4 vCPUs (AMD EPYC).", "Together these used 37 vCPU-minutes."]}}